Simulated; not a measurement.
{"formula": "Co4RuGa5", "space_group": "P4/mmm", "property": "Mössbauer parameters", "of": {"nucleus": "99Ru"}, "method": {"name": "r²SCAN", "program": "dft", "known_error": "In our tests its isomer shifts missed 11 measured ones by 0.06 mm/s on average, of a range of 1.9."}, "notes": ["The parameters are for atoms at rest. Velocities are for the γ ray of 89.4 keV. The coupling is eQVzz, for the excited level's tabulated quadrupole moment Q of +231 mb (Stone, IAEA, INDC(NDS)-0833, 2021).", "The hyperfine field rests on the calculated magnetic order, leaves out its orbital and dipolar parts, which can be as large, and isn't given as a value. In our tests on two oxides, with parallel spins, it was 0.9 and 2.9 times the measured one.", "The isomer shift is against Ru metal, from the density at the nucleus by a straight line that is fitted to the measured shifts of 11 sites. Four of those are complex ions, which we calculated in salts of our own choice. We haven't compared this nucleus's calculated couplings with measured ones.", "The gradients are those of the magnetic state, whose order, uneven filling of the orbitals or slight distortion can give a site a gradient or an asymmetry that the structure's symmetry forbids.", "Where the asymmetry is near 1, the signs and Vzz's axis say little.", "The remaining notes are on the crystal's structure and ground state.", "r²SCAN puts the magnetic metals Cr, Fe and Co too low in energy beside many of their compounds, so one that has been made can seem unstable, most of all where that element is among its competing phases.", "r²SCAN can give a metal moments that are too large, or that the real one lacks, and can choose the wrong order."], "caution": "The crystal's structure or ground state is in some doubt; see the notes after the results.", "values": {"sites": {"Ru": {"isomer_shift_mm_per_s": -0.56, "quadrupole_coupling_mm_per_s": -0.3, "Vzz_1e21_V_per_m2": -3.83, "asymmetry": 0.82, "Vzz_axis": "at right angles to c", "contact_hyperfine_field_T": null}}}, "structure": {"cell": {"a": 2.912, "c": 14.257}, "sites": [["Co", "2g", 0, 0, 0.2072], ["Co", "2g", 0, 0, 0.4023], ["Ru", "1a", 0, 0, 0], ["Ga", "1d", 0.5, 0.5, 0.5], ["Ga", "2h", 0.5, 0.5, 0.1065], ["Ga", "2h", 0.5, 0.5, 0.3033]], "relaxed_in": "r²SCAN", "starting_structure": "a calculated one from the Alexandria database"}, "ground_state": {"method": "r²SCAN", "program": "dft", "energy_above_hull_meV_per_atom": 34, "magnetic_order": "antiferromagnetic"}, "notes_on_the_results": {"notes": ["At Ru the calculation gives a contact hyperfine field of zero.", "By Löwdin's projections, Ru's d orbitals hold 7.58 electrons, and dxy + dx²−y² − (dxz + dyz)/2 − dz² is −0.01, with z along the axis of Vzz. These counts move charge from anions to cations, so they compare only between sites with like neighbours, and to about 0.03 electron. A positive imbalance makes Vzz more positive, but uneven p orbitals, which aren't counted, often outweigh it.", "The remaining notes are on the crystal's structure and ground state.", "In its magnetic order, a distortion strains the crystal by up to 1.5%, which is averaged out in the structure that is given."]}, "run_times": {"this_property": ["r²SCAN single point with electric field gradients, 2 runs (20 atoms, spin-polarised): 1.9 min (378 k-points) and 3.2 min (768 k-points) on 16 vCPUs (AMD EPYC).", "r²SCAN single point (20 atoms, 392 k-points, spin-polarised): 2.0 min on 16 vCPUs (AMD EPYC).", "Together these used 1.9 vCPU-hours."]}}